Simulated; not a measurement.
{"formula": "HfCr2CP", "space_group": "Cmcm", "property": "Bader charges", "method": {"name": "r²SCAN, with Bader's analysis of the density", "program": "our DFT code", "known_error": "In our tests on over 100 crystals, our DFT code's and VASP's mean charges of an element differed by 0.01 e in the median, and by about 0.3 e at most, in perchlorates, where our DFT code's match a calculation with all the electrons."}, "notes": ["Sites are numbered by element in the order of the structure's list, and are given only where an element's atoms differ by 0.05 e or more.", "A range is over the atoms of one site, which the magnetic order or its distortion makes unlike.", "A Bader charge is not an oxidation state: in a salt it's usually smaller, and in an alloy it also counts how the atoms share the space.", "Our own script averages the atoms' charges, and gives any maximum of the density on a bond between two like atoms of a non-metal or metalloid to those atoms.", "Electrons between the atoms, as in an electride, count as an atom's unless the density has a maximum there.", "The values leave out spin–orbit coupling.", "The remaining notes are on the crystal's structure and ground state.", "r²SCAN puts the magnetic metals Cr, Fe and Co too low in energy beside many of their compounds, so one that has been made can seem unstable, most of all where that element is among its competing phases.", "r²SCAN can give a metal moments that are too large, or that the real one lacks, and can choose the wrong order."], "caution": "The crystal's structure or ground state is in some doubt; see the notes after the results.", "structure": {"cell": {"a": 3.462, "b": 10.548, "c": 6.811}, "sites": [["Hf", "4c", 0, 0.4614, 0.25], ["Cr", "8f", 0, 0.1717, 0.0606], ["C", "4a", 0, 0, 0], ["P", "4c", 0, 0.7416, 0.25]], "relaxed_in": "r²SCAN", "starting_structure": "a calculated one from the Alexandria database"}, "values": {"mean_charges_e": {"Hf": 1.93, "Cr": 0.71, "C": -1.84, "P": -1.51}, "charges_of_unlike_sites_e": {"C": {"from": -1.87, "to": -1.8}}, "mean_basin_volumes_Å3": {"Hf": 12.7, "Cr": 9.9, "C": 12.9, "P": 16.8}}, "ground_state": {"method": "r²SCAN", "program": "our DFT code", "energy_above_hull_meV_per_atom": 133, "magnetic_order": "ferrimagnetic", "kind_of_order_is_decided_in_this_method": false}, "notes_on_the_results": {"notes": ["The remaining notes are on the crystal's structure and ground state.", "The magnetic order is undecided, since the lowest states are too close to rank with confidence.", "In its magnetic order, a distortion shifts atoms by up to 0.04 Å, which is averaged out in the structure that is given."]}, "run_times": {"this_property": ["Our DFT code, r²SCAN single point with Bader charges (10 atoms, 750 k-points, spin-polarised): 1.9 min on 16 vCPUs (AMD EPYC)."]}}